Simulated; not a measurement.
{"material": "amorphous LaAlO₃", "defect": "Ta in place of La", "method": "These results are calculated by density functional theory, in the hybrid HSE06 unless a key names another functional. The film is modelled by 6 periodic cells, with no surface, which were chosen from 8 for a low energy and a wide gap. First the learned potential PET-MAD-S 1.6 quenched them from the melt at about 60 K/ps, with springs to keep hot anions from pairing. r²SCAN then aged each by keeping whichever of over 100 local disturbances lowered it, and r²SCAN+rVV10 relaxed it to zero stress. Plain r²SCAN then relaxed its atoms once more. Each site is a random La atom of a cell. The film only relaxes about the defect, and isn't melted or annealed with it, so an impurity that was there during growth may be bonded otherwise. Our plane-wave PAW DFT code relaxed each charge at fixed volume and spin, first in r²SCAN (500 eV) from distorted starts and from the neighbouring charges' structures, and then in HSE06 (450 eV) from the best of those, at the k-point (¼, ¼, ¼), with Γ too for the band edges. Spin–orbit coupling and zero-point motion are left out. Charged cells have Kumagai and Oba's correction, and vertical levels that of Gake et al., both in our own code, with the film's dielectric constants from perturbation theory in r²SCAN, at Γ in one to three of its cells.", "known_error": "In our tests, mostly on vacancies, H and main-group guests in oxides and nitrides, a site's thermodynamic level in HSE06 moved by 0.05 eV in VASP at the same structures (root mean square), by 0.2 in a cell four times as large, and by 0.2 with 60% more starts, which moved a mean of six sites by 0.1. Most hardly moved, and a few by 1 eV or more. Those starts moved HSE06's vertical levels by 0.4 eV, and formation energies in both HSE06 and r²SCAN by 0.2, apart from two sites in Si₃N₄. Where we compared them, HSE06's gaps of such cells lay from about 1.5 eV under measured ones (SiO₂ and AlN) to about 1 over (Nb₂O₅), so whether a level near an edge is in a real film's gap isn't settled.", "check_against_measurements": "In HSE06, eleven vertical levels in amorphous oxides were 0.9 eV from measured absorption, photoemission and detrapping energies (root mean square), which misses our bar of 0.6, though an absorption also has the attraction that these leave out. The error in a change was 1.2 eV, against 2.1 for predicting none. HSE06's thermodynamic levels in two silicate glasses failed against redox potentials in melts: under 80% of pairs were in order, and changes were worse than predicting none. A melt compensates each charge and these cells don't, and the errors follow the defect's charge, by about 1 eV for each unit.", "definitions": "A level is the Fermi level at which two relaxed charges are equal in energy, whatever barrier lies between them. A vertical level keeps the atoms of its first charge, and has no attraction between electron and hole. Each method's edges are its own highest filled and lowest empty levels of the same cell with nothing added. They can be tail states, and they and the film's own traps can lie on the miscoordinated atoms that a fast quench leaves. U is the level at which a charge gains an electron less that at which it loses one. It is given only at sites where every carrier is on or beside the defect, and the spin on the Ta changes in both steps with no bond between anions made or broken, so its mean needn't be the difference of the mean levels. A carrier counts as spread if under about half of it lies in a sphere of 15 atoms' volume. So small a cell can't hold a shallow, hydrogen-like state. A state with no unpaired electron is spin-restricted. Each method has its own state of each charge, which is the lowest that it found, except that one with a spread carrier has to be 0.7 eV lower to count, and one with a carrier trapped elsewhere 0.5 eV. Charges that weren't tried can be lower, as the film itself can trap further carriers. A bond is any contact within 0.45 Å of the covalent radii's sum that no third atom bridges at over 80°. Formation energies have the Fermi level at the method's own valence edge, and exchange atoms with bcc Ta and double hcp La. They leave out what the glass itself gained, where undoing the defect shows a gain. If the Ta held all the change, its formal valence would be the charge plus 3. An atom's spin or share is that in its Voronoi cell.", "charges_tried": ["+2", "+1", "0", "−1"], "site": "5 of 6", "place_angstrom": [4.19, 9.48, 1.5], "bonds_of_the_La_that_was_there_in_r2scan": "O at 2.40, O at 2.44, O at 2.45, O at 2.48, O at 2.51, O at 2.56, O at 2.67, O at 2.85 Å", "the_host_cells_atoms_by_number_of_bonds_in_r2scan": {"Al": {"4": 17, "5": 4}, "La": {"5": 2, "6": 3, "7": 13, "8": 3}, "O": {"3": 23, "4": 38, "5": 2}}, "structure_before_relaxing_made_from_the_r2scan_host": {"lattice_angstrom": [[12.096, -0.073, 0.108], [-0.079, 11.02, -0.047], [0.104, -0.046, 11.244]], "positions_angstrom": {"Al1": [0.77, 8.32, 5.55], "Al2": [2.89, 8.77, 4.11], "Al3": [4.6, 5.72, 1.09], "Al4": [5.71, 1.34, 2.55], "Al5": [9.34, 0.6, 2.74], "Al6": [5.94, 9.63, 8.11], "Al7": [11.64, 0.06, 6.78], "Al8": [9.26, 5.46, 4.61], "Al9": [7.1, 4.08, 8.03], "Al10": [11.42, 5.72, 6.35], "Al11": [1.93, 6.3, 7.54], "Al12": [6.08, 7.78, 10.46], "Al13": [5.08, 6.49, 6.6], "Al14": [11.59, 6.5, 3.32], "Al15": [3.02, 8.82, 7.15], "Al16": [7.51, 5.33, 10.33], "Al17": [8.92, 10.6, 7.87], "Al18": [7.37, 9.77, 1.69], "Al19": [12.08, 1.27, 9.54], "Al20": [9.85, -0.16, 10.96], "Al21": [2.77, 9.16, 10.23], "La22": [2.31, 1.0, 4.18], "La23": [10.64, 4.57, 9.66], "La24": [2.7, 2.01, 0.45], "La25": [9.86, 9.1, 4.39], "La26": [9.48, 7.28, 0.85], "La27": [8.74, 2.22, 5.39], "La28": [1.43, 6.04, 11.43], "La29": [11.6, 3.18, 2.11], "La30": [7.63, 3.83, 2.19], "La31": [2.76, 5.39, 3.71], "La32": [8.23, 7.25, 7.61], "La33": [3.66, 0.78, 8.26], "La34": [4.22, 4.38, 9.4], "La35": [6.47, 6.92, 3.92], "La36": [6.75, 1.45, 10.27], "La37": [0.3, 10.07, 1.31], "La38": [5.9, 10.49, 5.09], "La39": [1.32, 3.11, 7.17], "La40": [5.02, 3.24, 5.57], "La41": [11.62, 8.39, 9.1], "O42": [11.49, 2.68, 8.63], "O43": [7.3, 10.29, 7.16], "O44": [4.6, 9.65, 7.0], "O45": [2.32, 9.49, 5.63], "O46": [11.35, 8.01, 2.48], "O47": [9.45, 2.34, 2.91], "O48": [8.75, 7.04, 5.16], "O49": [3.62, 3.14, 7.52], "O50": [7.16, 2.69, 7.01], "O51": [4.24, 8.27, 10.6], "O52": [6.11, 10.66, 2.53], "O53": [11.71, 9.58, 5.78], "O54": [2.76, 3.28, 4.66], "O55": [4.47, 2.16, 10.04], "O56": [4.62, 8.75, 3.91], "O57": [11.27, 0.91, 11.1], "O58": [-0.23, -0.1, 8.42], "O59": [3.54, 6.91, 1.84], "O60": [8.41, 5.06, 8.61], "O61": [12.29, 3.92, 11.41], "O62": [4.32, 0.97, 5.65], "O63": [11.53, 6.98, 5.07], "O64": [2.51, 9.65, 8.6], "O65": [7.77, 4.57, 4.43], "O66": [1.98, 5.44, 9.04], "O67": [6.65, 3.78, 9.73], "O68": [1.1, 1.65, 2.17], "O69": [12.77, 1.2, 6.09], "O70": [11.29, 6.51, 10.73], "O71": [5.56, -0.17, 9.3], "O72": [1.31, 8.35, 10.8], "O73": [10.83, -0.25, 2.89], "O74": [5.66, 6.04, -0.34], "O75": [2.19, 9.79, 2.88], "O76": [5.73, 5.24, 2.34], "O77": [1.04, 5.3, 6.37], "O78": [2.63, 10.62, 0.06], "O79": [8.4, 11.07, 4.15], "O80": [8.85, 0.26, 9.56], "O81": [6.43, 9.0, 0.47], "O82": [10.46, 9.27, 11.1], "O83": [8.1, 8.48, 2.64], "O84": [10.34, 4.51, 5.63], "O85": [10.87, 6.28, 7.9], "O86": [10.03, 5.63, 3.01], "O87": [1.72, 1.71, 9.43], "O88": [9.61, 9.0, 7.96], "O89": [6.29, 7.61, 6.07], "O90": [1.84, 7.41, 4.37], "O91": [8.64, 4.79, 0.24], "O92": [3.54, 7.05, 7.26], "O93": [5.81, 5.16, 7.52], "O94": [4.0, 1.18, 2.36], "O95": [3.38, 4.54, 0.5], "O96": [6.25, 8.08, 8.74], "O97": [9.91, 0.51, 6.69], "O98": [7.94, 7.06, 10.34], "O99": [1.18, 7.84, 7.22], "O100": [4.66, 5.67, 5.09], "O101": [8.62, 0.02, 1.17], "O102": [6.44, 2.14, 1.2], "O103": [12.73, 5.33, 2.68], "O104": [6.43, 2.05, 4.0], "Ta105": [4.19, 9.48, 1.5]}}, "gap_in_hse06_ev": 5.19, "gap_in_r2scan_ev": 4.09, "levels": [{"charges": "+2/+1", "above_valence_edge_in_hse06_ev": 3.97, "below_conduction_edge_in_hse06_ev": 1.22, "above_valence_edge_in_r2scan_ev": 3.17}, {"charges": "+1/0", "above_valence_edge_in_hse06_ev": 3.84, "below_conduction_edge_in_hse06_ev": 1.36, "above_valence_edge_in_r2scan_ev": 3.13}, {"charges": "0/−1", "above_valence_edge_in_hse06_ev": 4.83, "below_conduction_edge_in_hse06_ev": 0.37, "above_valence_edge_in_r2scan_ev": 3.99}, {"charges": "+2/0", "above_valence_edge_in_hse06_ev": 3.91, "below_conduction_edge_in_hse06_ev": 1.29, "above_valence_edge_in_r2scan_ev": 3.15}], "vertical_levels": [{"from_charge": "+1", "to_charge": "+2", "above_valence_edge_in_hse06_ev": 1.71, "below_conduction_edge_in_hse06_ev": 3.48}, {"from_charge": "+1", "to_charge": "0", "above_valence_edge_in_hse06_ev": 5.12, "below_conduction_edge_in_hse06_ev": 0.07}, {"from_charge": "0", "to_charge": "+1", "above_valence_edge_in_hse06_ev": 2.56, "below_conduction_edge_in_hse06_ev": 2.64}, {"from_charge": "−1", "to_charge": "0", "above_valence_edge_in_hse06_ev": 3.73, "below_conduction_edge_in_hse06_ev": 1.46}], "u_by_charge_in_hse06_ev": {"+1": -0.14, "0": 0.99}, "states_in_hse06": [{"charge": "+2", "unpaired_electrons": 0, "lowest_of_the_charges_tried_at_fermi_levels": "below 3.91 eV", "formation_energy_in_r2scan_ev": -2.02, "correction_included_in_hse06_ev": 0.28, "bonds_of_the_added_Ta": "O at 1.97, O at 1.99, O at 2.03, O at 2.04, O at 2.09, O at 2.13, O at 2.53 Å", "unpaired_electrons_tried_in_either_method": [0], "starts": {"HSE06": 1, "r²SCAN": 8}, "largest_force_ev_per_angstrom": 0.042, "relaxed_positions_of_atoms_that_moved_over_0.15_angstrom": {"Al2": [3.11, 8.62, 4.04], "Al4": [5.59, 1.41, 2.66], "Al5": [9.21, 0.55, 2.57], "Al12": [6.18, 7.79, 10.58], "Al18": [7.27, 9.8, 2.02], "Al21": [2.88, 9.18, 10.33], "La24": [2.8, 2.05, 0.61], "La27": [8.69, 2.36, 5.35], "La31": [2.8, 5.2, 3.67], "La37": [0.17, 10.14, 1.24], "La40": [4.93, 3.15, 5.69], "O42": [11.64, 2.7, 8.71], "O45": [2.45, 9.4, 5.52], "O49": [3.52, 3.1, 7.64], "O51": [4.3, 8.26, 10.83], "O52": [5.6, 10.64, 2.35], "O53": [11.8, 9.58, 5.63], "O54": [2.57, 3.29, 4.84], "O56": [4.86, 8.64, 3.87], "O59": [3.86, 7.3, 1.84], "O62": [4.18, 0.96, 5.74], "O64": [2.65, 9.58, 8.68], "O66": [2.02, 5.58, 9.15], "O68": [1.04, 1.5, 2.12], "O72": [1.35, 8.53, 10.9], "O73": [10.69, -0.29, 2.83], "O75": [2.76, 9.72, 2.71], "O78": [3.27, 10.46, 0.33], "O79": [8.01, 10.68, 3.58], "O81": [6.19, 8.88, 0.83], "O83": [8.07, 8.29, 2.6], "O87": [1.73, 1.37, 9.81], "O89": [6.3, 7.44, 6.16], "O90": [1.92, 7.36, 4.23], "O93": [5.68, 5.06, 7.6], "O94": [3.91, 1.82, 2.67], "O95": [3.31, 4.77, 0.68], "O96": [6.32, 8.2, 8.89], "O97": [9.85, 0.45, 6.49], "O98": [7.92, 7.12, 10.51], "O101": [8.45, -0.07, 1.03], "O104": [6.42, 1.87, 4.17], "Ta105": [4.28, 9.21, 1.47]}}, {"charge": "+1", "unpaired_electrons": 1, "carriers": "on or beside the defect", "formation_energy_in_r2scan_ev": 1.15, "correction_included_in_hse06_ev": 0.04, "bonds_of_the_added_Ta": "O at 1.97, O at 1.99, O at 2.03, O at 2.05, O at 2.06 Å", "atoms_with_most_spin": [{"atom": "Ta105", "spin": 0.67}], "other_minima": [{"uncorrected_energy_over_this_in_hse06_ev": 0.15, "unpaired_electrons": 1}], "unpaired_electrons_tried_in_either_method": [1], "starts": {"HSE06": 2, "r²SCAN": 10}, "largest_force_ev_per_angstrom": 0.041, "relaxed_positions_of_atoms_that_moved_over_0.15_angstrom": {"Al1": [0.96, 8.49, 5.37], "Al2": [3.31, 8.15, 3.19], "Al4": [5.68, 1.47, 2.66], "Al5": [9.31, 0.54, 2.6], "Al12": [6.12, 7.84, 10.64], "Al18": [7.34, 9.84, 2.02], "La22": [2.35, 0.82, 4.27], "La24": [2.74, 2.14, 0.54], "La31": [2.53, 5.26, 4.07], "La33": [3.62, 0.76, 8.45], "La35": [6.56, 6.79, 3.92], "La38": [5.72, 10.25, 5.12], "La40": [4.97, 3.12, 5.69], "O45": [2.34, 9.67, 5.62], "O51": [4.27, 8.46, 10.95], "O52": [5.77, 10.7, 2.47], "O53": [11.74, 9.62, 5.6], "O54": [2.61, 3.14, 4.87], "O56": [4.9, 8.44, 3.84], "O59": [3.48, 6.72, 2.12], "O60": [8.34, 5.23, 8.67], "O65": [7.94, 4.49, 4.43], "O66": [2.03, 5.59, 9.08], "O68": [1.07, 1.44, 2.12], "O75": [2.95, 9.68, 2.38], "O78": [2.98, 10.72, -0.04], "O79": [8.13, 10.69, 3.63], "O81": [6.26, 9.18, 0.67], "O83": [8.05, 8.3, 2.56], "O87": [1.69, 1.62, 9.55], "O90": [1.93, 7.59, 4.13], "O94": [3.96, 1.56, 2.49], "O96": [6.22, 8.14, 8.91], "O97": [9.83, 0.43, 6.52], "O98": [7.86, 7.15, 10.58], "O100": [4.64, 5.5, 5.09], "O104": [6.51, 2.02, 4.12], "Ta105": [4.42, 9.95, 1.11]}}, {"charge": "0", "unpaired_electrons": 0, "carriers": "on or beside the defect", "lowest_of_the_charges_tried_at_fermi_levels": "above 3.91 eV and below 4.83 eV", "formation_energy_in_r2scan_ev": 4.28, "bonds_of_the_added_Ta": "O at 1.97, O at 2.04, O at 2.06, O at 2.08, O at 2.08 Å", "other_minima": [{"uncorrected_energy_over_this_in_hse06_ev": 0.68, "unpaired_electrons": 2}], "unpaired_electrons_tried_in_either_method": [0, 2], "starts": {"HSE06": 2, "r²SCAN": 18}, "largest_force_ev_per_angstrom": 0.02, "relaxed_positions_of_atoms_that_moved_over_0.15_angstrom": {"Al1": [0.95, 8.47, 5.38], "Al2": [3.35, 8.17, 3.24], "Al4": [5.74, 1.46, 2.79], "Al9": [7.03, 4.13, 8.15], "Al12": [6.11, 7.87, 10.65], "Al13": [5.02, 6.35, 6.57], "Al16": [7.42, 5.42, 10.43], "Al18": [7.35, 9.86, 2.04], "La22": [2.34, 0.82, 4.38], "La24": [3.11, 1.98, 0.78], "La25": [9.91, 9.0, 4.25], "La29": [11.7, 2.91, 1.98], "La30": [7.83, 3.89, 2.15], "La31": [2.49, 5.22, 4.07], "La33": [3.6, 0.75, 8.42], "La36": [6.71, 1.4, 10.48], "La38": [5.74, 10.3, 5.16], "La40": [4.94, 3.08, 5.67], "O43": [7.3, 10.14, 7.14], "O45": [2.32, 9.66, 5.65], "O50": [7.24, 2.81, 7.08], "O51": [4.31, 8.51, 10.88], "O52": [5.76, 10.69, 2.55], "O53": [11.71, 9.59, 5.63], "O54": [2.52, 3.16, 4.98], "O56": [4.9, 8.44, 3.99], "O59": [3.54, 6.74, 2.17], "O60": [8.26, 5.25, 8.71], "O61": [12.11, 3.96, 11.4], "O62": [4.26, 0.89, 5.79], "O63": [11.66, 6.98, 4.97], "O64": [2.53, 9.5, 8.65], "O65": [7.91, 4.51, 4.42], "O68": [1.2, 1.39, 2.1], "O74": [5.51, 6.14, -0.29], "O75": [3.01, 9.75, 2.47], "O76": [5.92, 5.23, 2.25], "O78": [2.8, 10.64, 0.03], "O79": [8.19, 10.66, 3.61], "O81": [6.28, 9.26, 0.65], "O83": [8.04, 8.3, 2.55], "O89": [6.31, 7.42, 6.16], "O90": [1.94, 7.59, 4.14], "O93": [5.65, 5.07, 7.61], "O94": [4.07, 1.9, 2.94], "O96": [6.27, 8.14, 8.92], "O97": [9.81, 0.43, 6.55], "O98": [7.82, 7.16, 10.65], "O100": [4.62, 5.47, 5.09], "O102": [6.54, 2.19, 1.44], "O104": [6.59, 1.85, 4.3], "Ta105": [4.43, 9.96, 1.13]}}, {"charge": "−1", "unpaired_electrons": 1, "carriers": "on or beside the defect", "lowest_of_the_charges_tried_at_fermi_levels": "above 4.83 eV", "formation_energy_in_r2scan_ev": 8.27, "correction_included_in_hse06_ev": 0.15, "bonds_of_the_added_Ta": "O at 2.07, O at 2.09, O at 2.09, O at 2.15, O at 2.15, La at 3.68 Å", "atoms_with_most_spin": [{"atom": "Ta105", "spin": 0.63}], "other_minima": [{"uncorrected_energy_over_this_in_hse06_ev": 0.16, "unpaired_electrons": 1}], "unpaired_electrons_tried_in_either_method": [1, 3], "starts": {"HSE06": 2, "r²SCAN": 16}, "largest_force_ev_per_angstrom": 0.018, "relaxed_positions_of_atoms_that_moved_over_0.15_angstrom": {"Al1": [0.95, 8.46, 5.39], "Al2": [3.3, 8.22, 3.23], "Al4": [5.76, 1.47, 2.83], "Al9": [7.02, 4.12, 8.18], "Al12": [6.12, 7.91, 10.67], "Al13": [5.02, 6.33, 6.58], "Al16": [7.41, 5.44, 10.45], "Al18": [7.37, 9.88, 2.05], "La22": [2.35, 0.79, 4.38], "La24": [3.2, 1.92, 0.88], "La25": [9.92, 9.0, 4.25], "La29": [11.72, 2.87, 1.93], "La30": [7.85, 3.92, 2.16], "La31": [2.51, 5.21, 4.05], "La33": [3.59, 0.76, 8.44], "La36": [6.69, 1.35, 10.54], "La38": [5.75, 10.31, 5.16], "La40": [4.93, 3.06, 5.64], "O43": [7.34, 10.11, 7.11], "O45": [2.31, 9.64, 5.67], "O46": [11.49, 7.98, 2.42], "O50": [7.26, 2.83, 7.08], "O51": [4.34, 8.55, 10.87], "O52": [5.79, 10.71, 2.6], "O54": [2.49, 3.17, 5.01], "O56": [4.86, 8.47, 3.99], "O59": [3.54, 6.77, 2.17], "O60": [8.25, 5.26, 8.72], "O61": [12.1, 3.98, 11.37], "O62": [4.26, 0.87, 5.81], "O64": [2.53, 9.5, 8.65], "O67": [6.63, 3.81, 9.88], "O68": [1.24, 1.4, 2.14], "O71": [5.65, -0.03, 9.17], "O74": [5.52, 6.16, -0.3], "O75": [2.82, 9.77, 2.51], "O76": [5.94, 5.28, 2.23], "O79": [8.23, 10.67, 3.62], "O81": [6.34, 9.29, 0.67], "O83": [8.05, 8.31, 2.57], "O87": [1.62, 1.71, 9.29], "O89": [6.3, 7.4, 6.17], "O90": [1.94, 7.56, 4.16], "O93": [5.64, 5.07, 7.63], "O94": [4.15, 2.05, 3.09], "O96": [6.3, 8.17, 8.94], "O97": [9.82, 0.42, 6.55], "O98": [7.83, 7.18, 10.67], "O100": [4.62, 5.46, 5.09], "O102": [6.55, 2.23, 1.48], "O103": [12.7, 5.18, 2.69], "O104": [6.64, 1.83, 4.35], "Ta105": [4.46, 10.02, 1.14]}}]}